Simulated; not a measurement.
{"formula": "AuAlS2", "space_group": "C2/c", "property": "Mössbauer parameters", "of": {"nucleus": "197Au"}, "method": {"name": "r²SCAN", "program": "dft", "known_error": "Those of linear gold(I) were 11 to 38% too small, and those of square-planar gold(III) up to 1.9 mm/s off, most of all where the measured one is near zero."}, "notes": ["Spin–orbit coupling is left out, which can move the gradients at and beside Au. In our tests it moved some heavy elements' by next to nothing, and Bi's in Bi₂Se₃ by over half.", "The remaining notes are on the crystal's structure and ground state.", "The gap in r²SCAN is typically 20 to 30% too narrow, by our tests.", "With spin–orbit coupling a gap in r²SCAN is usually too narrow, so it needn't be nearer the real one than the gap without."], "structure": {"cell": {"a": 14.511, "b": 3.555, "c": 6.156, "beta": 107.24}, "sites": [["Au", "4a", 0, 0, 0], ["Al", "4c", 0.25, 0.25, 0], ["S", "8f", 0.1575, 0.2267, 0.6057]], "relaxed_in": "r²SCAN", "starting_structure": "a calculated one from the Alexandria database"}, "values": {"sites": {"Au": {"isomer_shift_mm_per_s": null, "quadrupole_splitting_mm_per_s": -4.3, "Vzz_1e21_V_per_m2": -40.2, "asymmetry": 0.2, "Vzz_axis": "towards a neighbouring S"}}}, "ground_state": {"method": "r²SCAN", "program": "dft", "energy_above_hull_meV_per_atom": 37, "magnetic_order": "none"}, "notes_on_the_results": {"notes": ["The parameters are for atoms at rest. Velocities are for the γ ray of 77.3 keV. The splitting has the sign of eQVzz, for the ground level's tabulated quadrupole moment Q of +547 mb (Stone, IAEA, INDC(NDS)-0833, 2021).", "At Au the isomer shift comes out as +1.08 mm/s.", "By Löwdin's projections in the DFT code, Au's d orbitals hold 9.71 electrons, and dxy + dx²−y² − (dxz + dyz)/2 − dz² is +0.23, with z along the axis of Vzz. These counts move charge from anions to cations, so they compare only between sites with like neighbours, and to about 0.03 electron. A positive imbalance makes Vzz more positive, but uneven p orbitals, which aren't counted, often outweigh it.", "The isomer shift is against a source in Pt, from the density at the nucleus by a straight line that is fitted to the measured shifts of 12 sites. It misses those by nearly a fifth of their range, so the shift isn't given as a value.", "The remaining notes are on the crystal's structure and ground state.", "The crystal lies 37 meV per atom above another structure of this formula, one from OQMD in space group R-3m."]}, "run_times": {"this_property": ["r²SCAN single point with electric field gradients (8 atoms, 288 k-points): 14 s on 4 vCPUs (Intel Xeon).", "r²SCAN single point (8 atoms, 288 k-points): 23 s on 4 vCPUs (Intel Xeon).", "Together these used 2.5 vCPU-minutes."]}}